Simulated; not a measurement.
{"film": "amorphous In–Ga–Zn oxide (In:Ga:Zn = 10:1:1)", "defect": "one added H", "method": "Plane-wave PAW DFT in VASP 6.6.1, with the potentials In_d, Ga_d_GW, Zn, O and H, at 450 eV, in a periodic amorphous cell of about 72 metal atoms, made self-consistent at the one k-point (¼, ¼, ¼). Each run begins with a rough one in PBEsol, which in a charged cell gives a BRMIX warning, as it starts from neutral atoms. Every run is a single point at a structure that r²SCAN relaxed in our DFT code, in a cell that a learned potential had quenched. A defect's structure is a minimum from a search about one site. It needn't be the lowest there, nor its charge the stable one. The cell has one defect for about 100 O, and a uniform background cancels any charge. Its O are matched to the perfect film's by the least movement, which also names any vacant site, and a distance from the defect is from the nearest of that site and its H. r²SCAN and LAK are meta-GGAs, and HSE06 is a screened hybrid. A quadrupole coupling, as NMR sees it, is C_Q = eQV_zz/h, where V_zz is the largest principal value in size of the electric field gradient at the nucleus, with the atoms at rest and no spin. η is that tensor's asymmetry, from 0 to 1, and near 1 the sign of C_Q means little. Q is 2.85783 for ²H, −25.58 for ¹⁷O, 772 for ¹¹⁵In, 107 for ⁷¹Ga and 122 for ⁶⁷Zn, in mb (Pyykkö, Mol. Phys. 116, 1328, 2018), the last good to 8%. The cores are frozen, so their polarisation is left out. The atoms described are any H, any hydroxyl's O, the nearest metal to any H on metal and, where electrons are trapped, the nearby metal or pair of metals whose spheres gain most s electrons in r²SCAN. Beside an H, those must also match the metals that hold the electrons in our DFT code. If that leaves no O or no metal, the most changed one is added, which is that within 4 Å whose 1s level the defect moves most, up or down. In, Ga and Zn count as bonded to O within 2.65, 2.35 and 2.5 Å, and to H within 2.45, 2.2 and 2.25, and H to O within 1.3.", "film's_making": "The film is modelled by 7 cubic, periodic and stoichiometric cells of 177 atoms, with no surface and no hydrogen of their own. A learned potential cooled each from a melt, at 30 K/ps from 1,900 to 700 K, at no pressure. Most compositions were cooled more slowly, but those like this one then tend to crystallise. 1 more of this film's cells was dropped for beginning to crystallise. r²SCAN relaxed the cells to zero pressure, though a cube keeps a shear stress of about 1 GPa, and aged them: it put a vacancy (neutral, and +2) or a proton at each O, or a hydride beside each metal atom, relaxed, undid that and relaxed again, and kept any form that was over 0.04 eV lower with no O–O or metal–metal bond. A wider search can still find lower ones. A sputtered or ALD film isn't made so, and its structure may differ.", "known_errors": "Against PySCF's r²SCAN with all electrons in 11 small molecules, the gradients at In, Ga and Zn were on average 10 to 12% too small with the usual potentials, and 2 to 4% with semicore ones, which free the next s and p shells. With either they were about 4% too small at O, and 3% too large at H. In four cells of amorphous InGaZnO₄, semicore potentials raised In's by 10%, Ga's by 9% and Zn's by 4%. No value here is corrected for that. In five defects' cells with the usual potentials, a cutoff of 600 eV or four k-points moved an element's in r²SCAN by under 1% on average. No larger cell was tried, and no second code has repeated a film.", "lab_check": "Against seven measured couplings of Zn, Ga and O in crystalline oxides and hydroxides, r²SCAN's median miss was 20%, which misses our bar of 15%, LAK's 20% and HSE06's 18%. r²SCAN's were 20 to 26% too small at three Ga, 43% at the one Zn, and up to 17% too large at three O. With semicore potentials, which we tried afterwards, its median miss was 18%. We found none at In or H, or in a film.", "series": "Quadrupole couplings: added H atoms in amorphous In–Ga–Zn oxide (In:Ga:Zn = 10:1:1)", "cell": {"name": "cell 3, site 85", "atoms_with_no_defect": "In60 Ga6 Zn6 O105", "side_Å": 13.24, "film's_density_g/cm³": 6.57}, "charge": "−1", "hydrogen_is": "H on metal", "atoms_within_4_Å_of_the_defect_or_described_below,_by_their_numbers_in_this_cell,_xyz_in_Å": "H 177: 0.00 0.00 0.00; In 21: 0.72 1.19 -1.25; In 41: -1.77 -0.98 -0.84; O 147: -1.70 1.04 -1.35; In 31: -1.61 1.88 0.70; O 167: 1.63 -1.63 1.27; O 78: 1.57 -0.57 -2.04; O 129: 0.01 1.51 2.17; O 85: -2.57 -0.01 1.08; O 97: -1.24 -2.70 0.23; O 166: 0.14 3.01 -0.14; O 121: 2.62 1.52 -0.12; In 50: 1.26 -0.14 2.89; In 53: 2.56 -1.92 -0.84; O 127: -1.09 -2.21 -2.44; O 79: -0.56 -1.56 3.12; In 45: 1.67 2.86 1.43; In 39: 0.09 -3.19 1.74; In 26: 0.45 -1.37 -3.60; O 159: 1.75 2.35 -2.63; O 80: 2.77 1.35 2.51", "about_this_form": ["This form came from a search for H on metal, which usually isn't the lowest at this charge: in r²SCAN a hydroxyl beside a metal–metal bond is often lower."], "nuclei": [{"nucleus": "²H of atom 177", "is": "an H on metal", "neighbours_(and_how_many_O_each_metal_has)": "In at 1.87 Å (5 O), In at 2.19 Å (5 O); nearest O at 2.41 and 2.63 Å", "C_Q_MHz": {"r²SCAN": 0.033, "LAK": 0.035, "HSE06": 0.034}, "η": {"r²SCAN": 0.31, "LAK": 0.31, "HSE06": 0.31}}, {"nucleus": "¹⁷O of atom 78", "is": "the most changed O within 4 Å", "neighbours_(and_how_many_O_each_metal_has)": "In at 2.06 Å (5 O), In at 2.08 Å (4 O), In at 2.11 Å (5 O)", "from_the_defect_Å": 2.64, "in_the_perfect_film": "In at 2.05 Å (4 O), In at 2.05 Å (5 O), In at 2.07 Å (5 O)", "moved_from_there_Å": 0.24, "in_the_perfect_film_in_r²SCAN": {"C_Q_MHz": 5.68, "η": 0.41}, "C_Q_MHz": {"r²SCAN": 5.52, "LAK": 5.1, "HSE06": 5.8}, "η": {"r²SCAN": 0.73, "LAK": 0.79, "HSE06": 0.71}}, {"nucleus": "¹¹⁵In of atom 21", "is": "the nearest metal to an H on metal", "neighbours": "O at 2.08, 2.11, 2.21, 2.23 and 2.43 Å; H at 1.87 Å; nearest metal In at 3.11 Å", "from_the_defect_Å": 1.87, "in_the_perfect_film": "O at 2.05, 2.06, 2.07, 2.16 and 2.17 Å; nearest metal In at 3.18 Å", "moved_from_there_Å": 0.26, "in_the_perfect_film_in_r²SCAN": {"C_Q_MHz": 285, "η": 0.42}, "C_Q_MHz": {"r²SCAN": 364, "LAK": 360, "HSE06": 381}, "η": {"r²SCAN": 0.55, "LAK": 0.57, "HSE06": 0.56}}], "other_atoms_within_4_Å": {"columns": "the atom (and its neighbours), its distance from the defect in Å, C_Q in MHz in the perfect film in r²SCAN, the same here in r²SCAN, LAK and HSE06, and η here in r²SCAN", "rows": ["In 41 (5 O and 1 H, was 6 O) 2.19 -273 -255 -253 -269 0.68", "O 147 (In4, was In3) 2.41 3.70 2.29 2.15 2.34 0.29", "In 31 (6 O) 2.57 -141 123 122 129 0.81", "O 167 (In4) 2.63 -2.77 -2.95 -2.83 -3.04 0.68", "O 129 (In4) 2.65 1.28 1.19 1.04 1.33 0.73", "O 85 (In4) 2.79 2.99 2.23 2.06 2.38 0.71", "O 97 (In4) 2.98 -1.82 -1.71 -1.53 -1.83 0.58", "O 166 (In4) 3.01 -2.81 2.33 2.18 2.44 0.91", "O 121 (In3Ga) 3.03 -2.73 -2.35 -2.24 2.50 0.98", "In 50 (6 O) 3.15 79 100 98 107 0.74", "In 53 (5 O) 3.31 -269 -270 -267 -288 0.74", "O 127 (In3Zn) 3.47 3.15 3.15 2.94 3.28 0.60", "O 79 (In3Zn) 3.53 -2.80 -2.82 -2.66 -2.99 0.57", "In 45 (6 O) 3.61 187 178 175 189 0.80", "In 39 (6 O) 3.64 234 277 276 291 0.70", "In 26 (4 O) 3.87 -113 119 117 126 0.65", "O 159 (In3) 3.94 4.52 4.92 4.49 5.24 0.29", "O 80 (In2Ga2) 3.97 1.77 1.74 1.67 1.77 0.59"]}, "run_times": ["r²SCAN ground state, with core levels and field gradients, in VASP, 2 runs (177 to 178 atoms): 698 to 763 s each on 16 vCPUs (AMD EPYC).", "LAK ground state, with core levels and field gradients, in VASP (178 atoms): 681 s on 16 vCPUs (Intel Xeon).", "HSE06 ground state, with core levels and field gradients, in VASP (178 atoms): 3,816 s on 16 vCPUs (AMD EPYC)."]}